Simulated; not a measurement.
{"formula": "Ag3AuSe2", "space_group": "I4_132", "property": "point defect", "of": {"defect": "Sr on Ag's site"}, "method": {"name": "r²SCAN supercell at one k-point, searched from several starting structures in PBEsol, corrected for its size, and set against HSE06's band edges", "program": "VASP 6.6.1, with our DFT code for the band edges and the permittivity, and pydefect 0.10.1 for the correction"}, "notes": ["Only the nearest neighbours are listed, so longer bonds may be left out.", "The remaining notes are on the crystal's structure and ground state.", "r²SCAN puts Cu's and Ag's filled d levels too high, so such a compound's gap is typically 0.6 to 1.1 eV too narrow, and can close."], "caution": "Some of these results are doubtful; see the notes after them.", "values": {"host_band_gap_eV": 0.89, "stable_charges": [1, 0], "transition_levels": [{"charges": "+1/0", "above_valence_band_eV": 0.88, "below_conduction_band_eV": 0.01, "kind": "shallow donor"}], "formation_energy_with_fermi_level_at_valence_band_top_eV": {"+1": 0.57, "0": 1.45}, "formation_energy_with_fermi_level_in_mid_gap_eV": 1.02, "growth_for_these_energies": {"favours_the_defect": "most", "chemical_potentials_from_elements_at_0_K_eV": {"Sr": -4.43, "Ag": -0.04}, "in_equilibrium_with": ["solid AgAu (structure by analogy)", "solid SrSe from the Materials Project"]}}, "structure": {"cell": {"a": 10.036}, "sites": [["Ag", "24f", 0.3708, 0, 0.25], ["Au", "8a", 0.125, 0.125, 0.125], ["Se", "16e", 0.2675, 0.2675, 0.2675]], "relaxed_in": "r²SCAN", "starting_structure": "a measured one from the Crystallography Open Database"}, "ground_state": {"method": "r²SCAN", "program": "our DFT code", "energy_above_hull_meV_per_atom": 0, "magnetic_order": "none"}, "notes_on_the_results": {"notes": ["Charges from +1 to −1 were calculated, in a supercell of 48 atoms whose images lie 10.0 Å apart. There, at one mean-value k-point, away from Γ, VASP relaxed ten defect structures with PBEsol, and then, with r²SCAN, the best at each charge that the defect held. A relaxation stops, often at its first step in the second functional, once it is predicted to gain under 4 meV more in the first or 8 meV in the second, and that gain is counted. One that runs out of steps may have up to 50 meV left. The size correction (after Kumagai and Oba) uses a static permittivity of 21, from our DFT code's perturbation theory with r²SCAN. That functional gives this crystal a direct gap of only 0.43 eV, so the permittivity is a rough one, from a coarse k-mesh that avoids the points of high symmetry.", "Aligned by the mean electrostatic potential, HSE06's valence-band top lies 0.37 eV below r²SCAN's, and its conduction-band bottom 0.12 eV above r²SCAN's, whose gap is 0.40 eV with the supercell's settings. These values leave out spin–orbit coupling, which widens the ground state's gap by 0.02 eV. Unless it is said below, a deep level stays put while those edges move, so its depth changes by that edge's shift.", "The level (+1/0) is shallow: no deeper state of its electron was found by a search that began in PBEsol, and a hydrogen-like model with a calculated band mass of 0.2 free-electron masses binds it by under 0.01 eV.", "At a charge of +1, it has 4 Se at 2.92 to 3.03 Å, 4 Ag at 3.25 to 3.48 Å and 2 Au at 3.38 Å, where Ag had 4 Se at 2.76 to 2.88 Å, 4 Ag at 3.04 to 3.11 Å and 2 Au at 3.04 Å, and lies 0.4 Å off the site.", "At a charge of −1 the extra electrons spread widely from each of the search's usual starting structures that settled in PBEsol, whose conduction band lies too low. So four distorted starting structures were relaxed again at a k-point where that band lies 0.91 eV higher. None gave a settled structure with those electrons localised in the gap. A DX centre isn't ruled out.", "The remaining notes are on the crystal's structure and ground state.", "The ground state's band edges weren't searched for again with spin–orbit coupling, so its gap with that may be too wide."], "on_the_method": {"known_error": "Twenty donors' levels were 0.15 eV from measured ones on average, but the seven deeper than 0.1 eV were 0.4 off and the worst 1.4; formation energies were 0.5 eV off for Schottky and Frenkel pairs, nearly all in halides, and a like calculation of neutral oxygen vacancies was 0.8 eV off."}}, "run_times": {"this_property": ["Our DFT code, HSE06 single point, 2 runs (24 atoms, 3×3×3 k-mesh): 1.7 min each on 16 vCPUs (AMD EPYC).", "Our DFT code, r²SCAN single point with band energies (24 atoms, 32 k-points, bands at 4 k-points): 22 s on 4 vCPUs (AMD EPYC).", "Our DFT code, r²SCAN DFPT permittivity and Born charges with their ground state (24 atoms, 3×3×3 k-mesh): 12 min on 16 vCPUs (AMD EPYC).", "Our DFT code, r²SCAN DFPT Γ-point phonons with their ground state (24 atoms, 3×3×3 k-mesh): 35 min on 16 vCPUs (AMD EPYC).", "pydefect, finite-size charge corrections, 9 runs: 2 to 4 s each on 4 vCPUs, summing to 22 s.", "Its runs, timed or not, include those on the perfect crystal, and any on an element, but not those behind its hull of competing phases."]}}